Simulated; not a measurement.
{"fragment": "Ru(CO)5", "formula": "RuC5O5", "covered_by": "CH3*, 10 in the cell, or 6.2 a nm²", "face": "RuAl(100)", "about": "Part of a network of reactions for the thermal atomic layer deposition of RuAl on itself. The slab was cut from the crystal at rev-vdW-DF2's lattice (a = 2.993 Å), and is 8.8 Å thick, with its lowest 57% of atoms held and Al outermost. In rev-vdW-DF2 it had the lowest surface energy of 8 endings of 5 low-index faces that aren't polar, each in its smallest cell, at chemical potentials midway between those of the film's equilibria with its two neighbouring solids. In rev-vdW-DF2's tests of this slab with Cl, CO and an adatom, a finer k-mesh than the energies' moved an energy of adsorption by up to 0.02 eV (0.9%), a wider cell (where the site was the same) by 0.02 eV (0.9%), and more held layers by 0.02 eV (1.2%), where the percentages are of those energies' mean size.", "method": "Plane-wave PAW DFT in our DFT code. rev-vdW-DF2 made the structures and vibrations, from starts that learned potentials proposed, and r²SCAN+rVV10, optB88-vdW and RPBE are single points on those structures. optB88-vdW is close kin to rev-vdW-DF2, so their agreement shows little. RPBE has no dispersion, so it binds large fragments too weakly, to the slab and to each other. A star marks what is adsorbed. Energies are electronic, with no zero-point energy unless they say so. PET-MAD ran with D3 dispersion. The slab is Al72Ru54, with its lowest 72 atoms held, in a cell of 1.61 nm² by 30 Å, with a dipole correction. Its k-mesh is 2×2 shifted for structures and 3×3 for energies, which are extrapolated from a Gaussian smearing of 0.2 eV. Each energy had a search for lower electronic states. rev-vdW-DF2's also tested for a magnet, and the other methods have spin only where it found one. In a bond or a structure the slab's atoms are marked (s) and the layer's (l), and z is from the slab's highest atom under the layer alone. Atoms count as bonded within 1.22 times the sum of their covalent radii plus 0.1 Å, and hollows of different stacking aren't told apart. Wavenumbers are with the slab held still, so by the reduced mass the stretch of a bond to one of its atoms is too low, by up to about half where that atom is much the lighter. The layer is held still too, so the stretch of a heavy atom's bond to one of its light atoms can be several times too low. The layer's copies are spectators, and whatever the equation names is added to them. Every structure has that same count, which stay whole on the slab but are arranged anew, and its energy is taken against the layer alone, as its own search arranged it, which needn't be the lowest way. What is added can squeeze the spectators into the rest of a small cell, which can cost more than on a wide face at this coverage. Only a metal atom that is added, bare or in a complex, may bond to spectators, and not if one of its ligands is their like. Any other bond to one counts as another species, and so as another step. Whether such a layer would form, or last at a process's temperature, isn't tested here.", "the_layer_alone_in_rev-vdW-DF2": {"copies_by_their_bonds": {"C to 1 Al": 10}}, "known_errors": ["Against 9 binding energies of H, O and small molecules on Ru, Rh and Ir, derived from measurements, the mean absolute error was 0.33 eV (29% of the mean size) in rev-vdW-DF2, 0.49 (43%) in r²SCAN+rVV10, 0.33 (29%) in optB88-vdW and 0.29 (25%) in RPBE. In rev-vdW-DF2, all of them were too strong. RPBE's error is mostly that of NH₃ and two alkanes, which it binds too weakly or not at all. In rev-vdW-DF2, 7 differences between them of over 0.2 eV (0.61 on average) were 25% off, and 100% had the right sign. So rev-vdW-DF2 missed our pass mark (0.2 eV and 25%, with differences under 50% off and 85% right in sign). Trends between faces are barely tested. No measured case had a halogen, a precursor or a large ligand, or was on Mo or a compound.", "In all 26 whole reactions that were checked against tabulated enthalpies (of metal halides, carbonyls and RuO₄), all four methods put the way from the gaseous precursor to the film too far uphill, by a mean 1.6 to 1.9 eV a molecule (47% to 57% of the mean size). Their spread doesn't show this error, and how it's shared among the steps is unknown.", "That check is of clean faces. Among spectators only two values were checked, water's binding among O on Ru and CO's barrier to burning among O on Rh (with 0.44 of a layer, against the measured 0.5), and the mean absolute error was 0.18 eV (20% of the mean size) in rev-vdW-DF2, 0.33 (37%) in r²SCAN+rVV10, 0.18 (21%) in optB88-vdW and 0.27 (30%) in RPBE. These are too few for a pass.", "A lower arrangement may exist. A fragment that is no step's reactant has seldom had such a start.", "Of 161 random states and tops on covered faces, a search twice as long from another seed found one lower by over 0.1 eV for 29 (18%), by 1.12 eV at most, and only a higher one for 25. It found one for 1 of the 2 that had none.", "In 14 random cases with no spin in the narrower cells, VASP's r²SCAN+rVV10 gave the saddles' heights over their two ends within 0.008 eV of this program's on average (1.0% of their mean size), and 0.04 eV at worst."], "search": "The learned potential PET-MAD relaxed 56 starts, and then 32 changes to the lowest. The starts brought the free molecule down onto the layer or into a hole in it, or took its poses from the clean face, so a lower form may lie behind a barrier. Some were set aside, as it broke up (3 starts). Another learned potential relaxed the lowest again. DFT relaxed 5 of the proposed structures.", "reaction": "Ru(CO)5(g) → Ru(CO)5*", "its_energy_eV": {"covered": {"rev-vdW-DF2": -0.8, "r²SCAN+rVV10": -1.07, "optB88-vdW": -0.84, "RPBE": 1.92, "range": "2.99 eV, 258% of their mean size (0.27 eV without RPBE)", "signs": "differ, but only by RPBE's"}, "clean": {"rev-vdW-DF2": -2.18, "r²SCAN+rVV10": -2.3, "optB88-vdW": -2.15, "RPBE": -0.41}}, "rise_from_the_clean_face_eV": {"rev-vdW-DF2": 1.38, "r²SCAN+rVV10": 1.23, "optB88-vdW": 1.32, "RPBE": 2.33, "range": "1.10 eV, 70% of their mean size (0.15 eV without RPBE)", "signs": "agree"}, "entrance": "PET-MAD pressed the molecule through the layer onto the slab and lifted it off in several ways, and DFT relaxed only the highest point of the lowest one or two, with the height of its centre held and springs that keep its bonds from stretching far, which can raise it. A point whose layer then moved by over 0.8 Å is passed over, so the easiest way in may be lower. It lay 5.2 Å from the slab, and at -0.03 eV against the free molecule in rev-vdW-DF2. So no clear barrier over the gas was seen, but the potential may hide one further in. The layer moved by up to 0.3 Å in that relaxation, so a point further in may lie higher.", "in_rev-vdW-DF2": {"bonded": "Ru to 2 Al; C to 4 Al and 1 Ru; O to 2 Al; C to 2 Al and 1 Ru; O to 1 Al", "bonded_on_the_clean_face": "Ru to 2 Al; C to 4 Al and 1 Ru (×2); O to 2 Al (×2)", "bonds_to_the_slab_Å": {"Ru1–Al(s)": [2.73, 2.85], "C6–Ru(s)": [2.1], "C6–Al(s)": [2.18, 2.19, 2.41, 2.42], "O7–Al(s)": [1.96, 1.96], "C8–Ru(s)": [2.08], "C8–Al(s)": [2.25, 2.34], "O9–Al(s)": [1.82]}, "own_bonds_Å": {"Ru1–C2": 1.95, "C2–O3": 1.15, "Ru1–C4": 1.92, "C4–O5": 1.15, "Ru1–C6": 2.06, "C6–O7": 1.44, "Ru1–C8": 2.12, "C8–O9": 1.33, "Ru1–C10": 1.99, "C10–O11": 1.15}, "bader_charge_e": -3.28, "bader_charges_e": {"Ru1": 0.59, "C2": 0.99, "O3": -1.09, "C4": 0.94, "O5": -1.1, "C6": -0.78, "O7": -1.32, "C8": -0.15, "O9": -1.27, "C10": 1.0, "O11": -1.1}, "work_function_eV": {"the_layer_alone": 5.01, "with_it": 5.16}, "to_the_nearest_spectators_Å": ["O9–H(l) 2.40", "O9–H(l) 2.43", "O7–H(l) 2.64"], "structure_Å": "Ru1 0.00 0.00 2.11; C2 -1.46 -0.23 3.37; O3 -2.30 -0.37 4.14; C4 0.51 1.57 3.09; O5 0.86 2.44 3.75; C6 0.88 -0.95 0.51; O7 1.86 -1.92 0.94; C8 -1.35 0.83 0.70; O9 -2.53 1.10 1.26; C10 1.14 -1.10 3.30; O11 1.77 -1.73 4.03; Al(s) -1.18 -1.23 -0.18; Al(s) 1.09 1.12 -0.13; Ru(s) 0.92 -1.00 -1.59; Al(s) 3.14 -1.19 -0.36; Al(s) 1.11 -3.20 -0.34; Ru(s) -1.16 1.06 -1.35; Al(s) -3.45 1.09 -0.31; H(l) -1.73 2.99 2.49; H(l) -3.96 -0.69 2.07; H(l) 4.08 -2.56 2.21"}, "run_times": ["a search for a fragment's layers with the learned potential PET-MAD (214 atoms): 13,337 s on 16 vCPUs (Intel Xeon).", "anneals by molecular dynamics, and relaxations with a learned potential, and not DFT (166 atoms): 128 s on one shared H100.", "relaxations with a learned potential, and not DFT, 2 runs (166 to 177 atoms): 1 to 3 s each on one shared H100.", "rev-vdW-DF2 relaxation of a slab in our DFT code, 9 runs (166 to 177 atoms): 156 to 1,297 s each on 16 vCPUs (AMD EPYC, Intel Xeon).", "rev-vdW-DF2 single point on a slab in our DFT code, with a search for lower electronic states, 6 runs (166 to 177 atoms): 47 to 660 s each on 16 vCPUs (AMD EPYC, Intel Xeon).", "a search for a fragment's poses with the learned potential PET-MAD (137 atoms): 2,208 s on 16 vCPUs (AMD EPYC).", "a search for a fragment's poses among spectators with the learned potential PET-MAD (177 atoms): 2,765 s on 16 vCPUs (Intel Xeon).", "r²SCAN+rVV10 single point on a slab in our DFT code, with a search for lower electronic states, 4 runs (166 to 177 atoms): 319 to 602 s each on 16 vCPUs (AMD EPYC, Intel Xeon).", "optB88-vdW single point on a slab in our DFT code, with a search for lower electronic states, 4 runs (166 to 177 atoms): 110 to 161 s each on 16 vCPUs (AMD EPYC, Intel Xeon).", "RPBE single point on a slab in our DFT code, with a search for lower electronic states, 4 runs (166 to 177 atoms): 91 to 164 s each on 16 vCPUs (AMD EPYC, Intel Xeon).", "rev-vdW-DF2 force constants of an adsorbate by finite differences in our DFT code, 2 runs (177 atoms): 1,351 to 1,486 s each on 16 vCPUs (AMD EPYC).", "rev-vdW-DF2 relaxation with a molecule's height held in our DFT code, with the learned potential PET-MAD choosing the steps, 2 runs (177 atoms): 369 to 1,181 s each on 16 vCPUs (AMD EPYC, Intel Xeon).", "a run of our DFT code that needed more memory (177 atoms): 455 s on 16 vCPUs (Intel Xeon).", "rev-vdW-DF2 single point on a slab in our DFT code, with a search for lower electronic states (177 atoms): 279 s on 32 vCPUs (AMD EPYC)."]}